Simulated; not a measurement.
{"formula": "TiWB3", "space_group": "Cmcm", "property": "electric field gradients and quadrupole couplings", "method": {"name": "r²SCAN", "program": "dft", "known_error": "In our tests on 74 crystals, 83 quadrupole couplings of various elements lay typically 10% from the measured ones, and within 25% four times in five, though small ones can be far off."}, "notes": ["The gradients are for atoms at rest. Vzz is the tensor's principal value of largest size. A coupling is the size of eQVzz/h, for the isotope's tabulated quadrupole moment Q (Stone, IAEA, INDC(NDS)-0833, 2021). A site's number counts its element's sites in the structure's order.", "Spin–orbit coupling is left out, which can move the gradients at and beside W. In our tests it moved some heavy elements' by next to nothing, and Bi's in Bi₂Se₃ by over half.", "We haven't compared a gradient at W with measurement, so the known error doesn't cover it."], "caution": "Some of these results are doubtful; see the notes after them.", "structure": {"cell": {"a": 3.191, "b": 18.928, "c": 3.055}, "sites": [["Ti", "4c", 0, 0.0701, 0.25], ["W", "4c", 0, 0.7959, 0.25], ["B", "4c", 0, 0.3849, 0.25], ["B", "4c", 0, 0.4773, 0.25], ["B", "4c", 0, 0.6649, 0.25]], "relaxed_in": "r²SCAN", "starting_structure": "a calculated one, made by putting other elements into a structure from the Materials Project or the Crystallography Open Database and relaxing it with the learned potential PET-OMat"}, "values": {"sites": {"Ti": {"Vzz_1e21_V_per_m2": 1.06, "asymmetry": 0.1, "isotope": "49Ti", "quadrupole_coupling_size_MHz": 6.33, "highest_NQR_line_MHz": 1.35}, "W": {"Vzz_1e21_V_per_m2": 8.04, "asymmetry": 0.18}, "B1": {"Vzz_1e21_V_per_m2": -0.12, "asymmetry": 0.36, "Vzz_axis": "along b (towards a neighbouring B)", "isotope": "11B", "quadrupole_coupling_size_MHz": 0.12, "highest_NQR_line_MHz": 0.061}, "B2": {"Vzz_1e21_V_per_m2": 0.24, "asymmetry": 0.13, "Vzz_axis": "along a", "isotope": "11B", "quadrupole_coupling_size_MHz": 0.234, "highest_NQR_line_MHz": 0.118}, "B3": {"Vzz_1e21_V_per_m2": -0.14, "asymmetry": 0.73, "Vzz_axis": "along a", "isotope": "11B", "quadrupole_coupling_size_MHz": 0.137, "highest_NQR_line_MHz": 0.074}}}, "ground_state": {"method": "r²SCAN", "program": "dft", "energy_above_hull_meV_per_atom": 2, "magnetic_order": "none"}, "notes_on_the_results": {"notes": ["By Löwdin's projections, B1's p orbital along the axis of Vzz holds 0.88 electrons, and the two across it 0.90 each on average; B2's p orbital along the axis of Vzz holds 0.93 electrons, and the two across it 0.87 each on average; B3's p orbital along the axis of Vzz holds 0.94 electrons, and the two across it 0.88 each on average. These counts move charge from anions to cations, so they compare only between sites with like neighbours, and to about 0.03 electron. In our tests an imbalance of under 0.2 electron followed the gradient poorly.", "At Ti and W, a coarser mesh of k-points may change the gradient by up to a quarter, or by 0.04 × 10²¹ V/m² where it is small."]}, "run_times": {"this_property": ["r²SCAN single point with electric field gradients, 2 runs (10 atoms): 11 s (2,080 k-points) and 15 s (4,104 k-points) on 16 vCPUs (AMD EPYC).", "r²SCAN single point (10 atoms, 960 k-points): 21 s on 4 vCPUs (AMD EPYC).", "Together these used 8.3 vCPU-minutes."]}}